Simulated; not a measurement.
{"formula": "SrLa2Fe2O7", "space_group": "I4mm", "property": "surface energy and band edges", "of": {"face": "(1 1 8)", "terminations": ["half a plane of O, with O at 0.17 Å beneath it as cut", "half a plane of O, with Fe at 0.18 Å beneath it as cut"]}, "method": {"name": "r²SCAN+U (U = 2.5 eV on Fe) on a slab, with HSE06 for the band edges that are marked so", "program": "dft"}, "notes": ["The cut leaves half of one plane on each side, and a face that ends in a whole plane can have very different values.", "The slab's two sides differ, so its energy and stress are their means, and any pair of numbers is in the order of the terminations.", "With a U, the d or f electrons at a face may have several states, and no other was sought.", "The slab is bare and stoichiometric. A learned potential (PET-OMat) chose its cut and starting positions, from which r²SCAN+U relaxed it, with its middle held.", "The remaining notes are on the crystal's structure and ground state.", "In our tests on oxides, the gap in r²SCAN with a U missed measured ones by 0.5 eV on average, and was about as often too wide as too narrow.", "r²SCAN+U can choose the wrong magnetic order, or give one to a crystal that really has none."], "caution": "Some of these results are doubtful; see the notes after them.", "structure": {"cell": {"a": 3.905, "c": 20.406}, "sites": [["Sr", "2a", 0, 0, 0], ["La", "2a", 0, 0, 0.177], ["La", "2a", 0, 0, 0.3654], ["Fe", "2a", 0, 0, 0.5821], ["Fe", "2a", 0, 0, 0.7787], ["O", "2a", 0, 0, 0.4805], ["O", "2a", 0, 0, 0.683], ["O", "2a", 0, 0, 0.882], ["O", "4b", 0, 0.5, 0.0903], ["O", "4b", 0, 0.5, 0.2815]], "relaxed_in": "r²SCAN+U (U = 2.5 eV on Fe)", "starting_structure": "a calculated one from the Materials Project", "slab": {"atoms": 120, "thickness_A": 18.7, "surface_cell": {"a": 5.52, "b": 15.29, "gamma": 100.4}}}, "values": {"mean_surface_energy_J_per_m2": null, "ionisation_energy_eV": null, "electron_affinity_eV": null}, "ground_state": {"method": "r²SCAN+U", "program": "dft", "energy_above_hull_meV_per_atom": 31, "magnetic_order": "antiferromagnetic"}, "notes_on_the_results": {"notes": ["The slab, or the cell that it's set against, may not have kept the crystal's state of spins and orbitals, since the slab has under a quarter of that cell's gap. So its figures are unreliable, and none is given as a value.", "The cut breaks 18.1 La–O (2.35 to 2.89 Å), 8.4 Fe–O (1.95 to 2.11 Å) and 6.0 Sr–O (2.41 to 2.79 Å) bonds per nm², for the two new faces together."], "on_the_method": {"known_error": "None applies, since it gives no value."}}, "run_times": {"this_property": ["The learned potential PET-OMat, first guess at the structure, which DFT may not use (24 atoms): 8 s on 4 vCPUs (Intel Xeon).", "The learned potential PET-OMat, screening and relaxations of candidate slabs, 10 runs: from 8 s (at most 96 atoms) to 9.6 min (at most 96 atoms, 9 faces) on 16 vCPUs, summing to 36 min.", "r²SCAN+U single point, 11 runs (spin-polarised, cell with vacuum): from 8.6 min (216 atoms, 8 k-points) to 2.2 h (192 atoms, 28 k-points) on 32 vCPUs (Intel Xeon), summing to 8.9 h.", "r²SCAN+U single point, 3 runs (24 atoms, spin-polarised): from 78 s (40 k-points) to 1.7 min (42 k-points) on 4 vCPUs (Intel Xeon), summing to 4.5 min.", "r²SCAN+U single point, 22 runs (spin-polarised): from 28 s (24 atoms, 66 k-points) to 28 min (192 atoms, 6 k-points, cell with vacuum) on 16 vCPUs (Intel Xeon), summing to 3.5 h.", "r²SCAN+U relaxation in a fixed cell, 5 runs (spin-polarised, cell with vacuum): from 5.7 min (72 atoms, 6 k-points, 8 steps) to 43 min (216 atoms, 3 k-points, 8 steps) on 16 vCPUs (Intel Xeon), summing to 96 min.", "r²SCAN+U relaxation in a fixed cell (216 atoms, 6 k-points, spin-polarised, cell with vacuum, 9 steps): 23 min on 32 vCPUs (Intel Xeon).", "r²SCAN+U single point with band energies, 2 runs (216 atoms, 8 k-points, bands at 11 k-points, spin-polarised, cell with vacuum): 25 to 33 min each on 32 vCPUs (Intel Xeon).", "r²SCAN+U single point with band energies (24 atoms, 20 k-points, bands at 1 k-point, spin-polarised): 40 s on 4 vCPUs (Intel Xeon).", "r²SCAN+U single point with band energies (120 atoms, 12 k-points, bands at 22 k-points, spin-polarised, cell with vacuum): 15 min on 16 vCPUs (Intel Xeon).", "HSE06 single point with band energies (24 atoms, 20 k-points, bands at 7 k-points, spin-polarised): 2.5 min on 16 vCPUs (Intel Xeon).", "HSE06 single point, 2 runs (144 atoms, 3 k-points, spin-polarised, cell with vacuum): 16 to 19 min each on 32 vCPUs (Intel Xeon).", "HSE06 single point (72 atoms, 6 k-points, spin-polarised, cell with vacuum): 18 min on 16 vCPUs (Intel Xeon).", "r²SCAN+U single point, out of memory (264 atoms, 20 k-points, spin-polarised, cell with vacuum): 16 s on 32 vCPUs (Intel Xeon).", "Together these used 449 vCPU-hours.", "These runs were for 9 cuts of its faces together."]}}